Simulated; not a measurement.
{"molecule": "TaCl4(OiPr)", "what": "How tetrachloro(isopropoxo)tantalum ionises, takes up an electron and breaks into ions, in the gas", "formula": "C3H7Cl4OTa", "ligands": {"OiPr": "isopropoxo"}, "about": "Each species is calculated as one molecule in vacuum, in its lowest form found. Molecules are chosen to fill series, and some have never been made.", "series": ["The ions of MCl4(OiPr), in the gas", "The ions of TaCl4X, in the gas", "The ions of TaCl₅₋ₙ(OiPr)ₙ, in the gas", "Ions by the loss of Cl from MCl4(OiPr), in the gas", "Ions by the loss of Cl from TaCl4X, in the gas", "Ions by the loss of Cl from TaCl₅₋ₙ(OiPr)ₙ, in the gas", "Ions by the loss of OiPr from MCl4(OiPr), in the gas", "Ions by the loss of X from TaCl4X, in the gas"], "method": {"program": "PySCF 2.15.1, with density fitting. Our own code converges most of its orbitals, by direct minimisation, moves the atoms, and does some of its sums in a faster order.", "structures": "Relaxed in ωB97X-D3(BJ) and def2-TZVP (def2-SVP on C and H past 12 atoms), with core potentials beyond Kr, and with diffuse s and p functions for an anion. Differences of its forces gave the harmonic vibrations. Hirshfeld's charges and spins rest on spherical, spin-restricted Hartree–Fock atoms in their ground configurations, with fractional fillings.", "search": "A neutral's shapes, conformers and spins were searched with the learned potential OrbMol-v2, and then with DFT. Each ion was relaxed in its likely spins, first in def2-SVP, from the neutral's structure, from forms that the potential proposed and, with up to 8 atoms, from stretched and bent ones. It's the lowest form that any start reached, even if its bonds changed. Other isomers weren't searched for, and may lie lower.", "energies": "Differences of single points on those structures, with all electrons and scalar relativity (X2C), in x2c-TZVPPall with diffuse s, p and d functions (on H, x2c-TZVPall with a diffuse s). Each electronic state is the lowest found in ωB97X-D3(BJ), and the other methods start from it. Open shells are unrestricted, and so is a singlet where that was found to lower it. The main method is ωB97M-V, whose VV10 term is added after convergence, and B2GP-PLYP is a double hybrid. Each species has the spin that is lowest in ωB97M-V, unless all three other functionals put another lower. PBE0, and r²SCAN more so, tend to spread a hole or an extra electron too widely, which makes such ions too stable. An anion counts only if it holds its electron, in ωB97M-V and at its own structure, since the energy of one that doesn't depends on the basis.", "shared_terms": "Every method's value includes the same spin–orbit shift, from two-component X2C with Boettger's screening, in a split-valence basis, with 30% exact and 70% non-collinear Slater exchange, whose spin part is scaled where a transition metal's spin would otherwise change. In tests that scaling itself lowered a state by up to 0.14 eV (2% of an ionisation energy), and which states had it isn't recorded. The shift can also miss much of a degenerate level's lowering, which matters most in small radicals of heavy metals. Adiabatic values and thresholds are for 0 K, with the same unscaled zero-point energies. Vertical ones have none. An affinity is positive where the anion lies below the neutral.", "neutrals_whose_search_was_refined_in_PBE0-D3(BJ)_in_dft": ["TaCl4(OiPr)", "TaCl3(OiPr)", "TaCl4", "OiPr"]}, "checks_against_measurements": ["On 24 measured vertical ionisation energies of transition metals' compounds (d⁰ and d¹⁰ halides and oxides, metallocenes and two carbonyls), ωB97M-V is off by a mean of 0.22 eV (2.3%), which passes the limit of 5% that was set beforehand, as do its trends. It had no case like this one, so this counts as unchecked.", "On 23 measured adiabatic ionisation energies of transition metals' compounds (small oxides, carbonyls, Cp compounds and three monofluorides), ωB97M-V is off by a mean of 0.22 eV (2.9%), which passes the limit of 5% that was set beforehand, as do its trends. It had no case like this one, so this counts as unchecked.", "On 36 measured adiabatic electron affinities of transition metals' compounds (mostly oxides and carbonyls, with only two halides), ωB97M-V is off by a mean of 0.20 eV (9.8%), which passes the limit of 12% that was set beforehand, as do its trends. It had no case like this one, so this counts as unchecked.", "On 14 measured vertical detachment energies (two thirds of them of metal halides' closed-shell anions), ωB97M-V is off by a mean of 0.13 eV (2.7%), but that is too few to judge. It gave no value for 1 more. Its mean signed error is -2.0%, and its largest is 0.22 eV. Its differences between related molecules are 17% off, and 5 of the 5 that are clearly not zero have the right sign. The other methods' mean errors are PBE0-D3(BJ) 11.1% on 14, r²SCAN-D4 15.0% on 14, B2GP-PLYP-D3(BJ) 5.4% on 14, CCSD(T) 1.2% on 14.", "On 16 measured thresholds of dissociative ionisation (of halomethanes, three hydrides and three carbonyls), ωB97M-V is off by a mean of 0.25 eV (2.1%), which passes the limit of 3% that was set beforehand, as do its trends. It had no case like this one, so this counts as unchecked.", "Vertical affinities and the other thresholds have no check of their own."], "check_of_the_search": "120 of these molecules, of up to 25 atoms, were drawn at random and calculated again from other starts, with twice the search. Of 63 main-group ones, 59 kept their ionisation energies and adiabatic affinity within 0.05 eV (about 0.5% of an ionisation energy), and in 1 a value changed by over 0.2 eV or only one search found the ion. Of 57 with a transition metal, 54 kept their ionisation energies and adiabatic affinity within 0.05 eV (about 0.5% of an ionisation energy), and in none a value changed by over 0.2 eV or only one search found the ion.", "check_in_a_second_code": "Psi4 1.11 repeated ωB97M-V's single points for 56 small molecules drawn at random, from its own first guess and with no search for the electronic state. Of 99 adiabatic ionisation energies and affinities, 88 agree within 0.02 eV (about 0.2% of an ionisation energy, or 1% of an affinity), and 9 differ by over 0.1 eV. In 8 of those Psi4's total energies are the higher, as they would be if it stopped in a higher state. The median difference is 0.3 meV. ", "doubts": ["Some of these results are doubtful; see the notes after them."], "ionisation": {"vertical_ionisation_energy": {"eV": {"ωB97M-V": 10.79, "PBE0-D3(BJ)": 10.27, "r²SCAN-D4": 9.96, "B2GP-PLYP-D3(BJ)": 10.7}, "agreement": "They agree on its sign, and span 0.83 eV (8% of ωB97M-V's).", "of_which_eV": {"spin–orbit": 0.0}}, "adiabatic_ionisation_energy": {"eV": {"ωB97M-V": 9.64, "PBE0-D3(BJ)": 9.46, "r²SCAN-D4": 9.41, "B2GP-PLYP-D3(BJ)": 9.57}, "agreement": "They agree on its sign, and span 0.23 eV (2% of ωB97M-V's).", "of_which_eV": {"zero-point": 0.0, "spin–orbit": -0.01}}, "the_ion's_relaxation_from_the_neutral's_structure_in_ωB97M-V_eV": -1.14, "the_orbital_that_is_emptied_in_ωB97M-V": {"percent_on": {"Cl 3p": 99}, "rms_radius_Å": 2.4, "without_that_electron_it_is_a": "doublet"}}, "attachment": {"vertical_electron_affinity": {"eV": {"ωB97M-V": 1.9, "PBE0-D3(BJ)": 1.72, "r²SCAN-D4": 1.55, "B2GP-PLYP-D3(BJ)": 1.63}, "agreement": "They agree on its sign, and span 0.35 eV (18% of ωB97M-V's).", "of_which_eV": {"spin–orbit": 0.04}}, "adiabatic_electron_affinity": {"eV": {"ωB97M-V": 2.23, "PBE0-D3(BJ)": 1.99, "r²SCAN-D4": 1.85, "B2GP-PLYP-D3(BJ)": 1.94}, "agreement": "They agree on its sign, and span 0.38 eV (17% of ωB97M-V's).", "of_which_eV": {"zero-point": 0.03, "spin–orbit": 0.04}}, "anion's_vertical_detachment_energy": {"eV": {"ωB97M-V": 2.55, "PBE0-D3(BJ)": 2.32, "r²SCAN-D4": 2.13, "B2GP-PLYP-D3(BJ)": 2.23}, "agreement": "They agree on its sign, and span 0.42 eV (16% of ωB97M-V's).", "of_which_eV": {"spin–orbit": 0.05}}, "the_ion's_relaxation_from_the_neutral's_structure_in_ωB97M-V_eV": -0.3, "the_extra_electron's_orbital_in_the_relaxed_anion_in_ωB97M-V": {"percent_on": {"Ta 5d": 69, "Cl 3p": 24, "beyond the free atoms' filled and partly filled shells": 8}, "rms_radius_Å": 1.7, "without_that_electron_it_is_a": "singlet"}}, "breaking": {"a_threshold_is": "The least energy that an electron has to bring, for two parts at rest in their lowest forms. An ion can appear later than that, since no barrier or rate of breaking is calculated, and attachment happens only at the molecule's resonances, which aren't calculated either. A negative threshold means that the step gives out energy. To break a bond into neutrals or an ion pair, an electron usually has to excite the molecule first, which can take several eV more than the energy given. Only the breaks that are listed were calculated, and another, such as one within a ligand or the loss of H2 or HX, may need less.", "breaks": [{"parts": [{"species": "TaCl3(OiPr)", "name": "trichloro(isopropoxo)tantalum", "spins": {"TaCl3(OiPr)": "doublet", "TaCl3(OiPr)⁺": "singlet", "TaCl3(OiPr)⁻": "singlet"}, "in_ωB97M-V_eV": {"adiabatic ionisation energy": 6.34, "adiabatic electron affinity": 1.58}}, {"species": "Cl", "name": "chlorine atom", "spins": {"Cl": "doublet", "Cl⁺": "triplet", "Cl⁻": "singlet"}, "in_ωB97M-V_eV": {"adiabatic ionisation energy": 12.99, "adiabatic electron affinity": 3.59}}], "thresholds": [{"bond dissociation energy at 0 K": "TaCl4(OiPr) → TaCl3(OiPr) + Cl", "eV": {"ωB97M-V": 3.85, "PBE0-D3(BJ)": 3.92, "r²SCAN-D4": 4.03, "B2GP-PLYP-D3(BJ)": 4.04}, "agreement": "They agree on its sign, and span 0.19 eV (5% of ωB97M-V's).", "of_which_eV": {"zero-point": -0.05, "spin–orbit": -0.07}}, {"dissociative ionisation": "e⁻ + TaCl4(OiPr) → TaCl3(OiPr)⁺ + Cl + 2 e⁻", "eV": {"ωB97M-V": 10.18, "PBE0-D3(BJ)": 10.15, "r²SCAN-D4": 10.17, "B2GP-PLYP-D3(BJ)": 10.14}, "agreement": "They agree on its sign, and span 0.04 eV (0% of ωB97M-V's).", "of_which_eV": {"zero-point": -0.03, "spin–orbit": -0.06}, "dissociation_energy_of_TaCl4(OiPr)⁺_into_these_in_ωB97M-V_eV": 0.54}, {"dissociative ionisation": "e⁻ + TaCl4(OiPr) → TaCl3(OiPr) + Cl⁺ + 2 e⁻", "eV": {"ωB97M-V": 16.83, "PBE0-D3(BJ)": 16.9, "r²SCAN-D4": 17.06, "B2GP-PLYP-D3(BJ)": 16.92}, "agreement": "They agree on its sign, and span 0.23 eV (1% of ωB97M-V's).", "of_which_eV": {"zero-point": -0.05, "spin–orbit": -0.04}, "dissociation_energy_of_TaCl4(OiPr)⁺_into_these_in_ωB97M-V_eV": 7.19}, {"dissociative attachment": "e⁻ + TaCl4(OiPr) → TaCl3(OiPr)⁻ + Cl", "eV": {"ωB97M-V": 2.26, "PBE0-D3(BJ)": 2.58, "r²SCAN-D4": 2.68, "B2GP-PLYP-D3(BJ)": 2.61}, "agreement": "They agree on its sign, and span 0.42 eV (19% of ωB97M-V's).", "of_which_eV": {"zero-point": -0.07, "spin–orbit": -0.11}, "dissociation_energy_of_TaCl4(OiPr)⁻_into_these_in_ωB97M-V_eV": 4.49}, {"dissociative attachment": "e⁻ + TaCl4(OiPr) → TaCl3(OiPr) + Cl⁻", "eV": {"ωB97M-V": 0.26, "PBE0-D3(BJ)": 0.4, "r²SCAN-D4": 0.46, "B2GP-PLYP-D3(BJ)": 0.53}, "agreement": "They agree on its sign, and span 0.27 eV (104% of ωB97M-V's).", "of_which_eV": {"zero-point": -0.05, "spin–orbit": -0.03}, "dissociation_energy_of_TaCl4(OiPr)⁻_into_these_in_ωB97M-V_eV": 2.49}, {"ion pair": "e⁻ + TaCl4(OiPr) → TaCl3(OiPr)⁺ + Cl⁻ + e⁻", "eV": {"ωB97M-V": 6.6, "PBE0-D3(BJ)": 6.63, "r²SCAN-D4": 6.6, "B2GP-PLYP-D3(BJ)": 6.63}, "agreement": "They agree on its sign, and span 0.03 eV (0% of ωB97M-V's).", "of_which_eV": {"zero-point": -0.03, "spin–orbit": -0.02}}]}, {"parts": [{"species": "TaCl4", "name": "tantalum tetrachloride", "spins": {"TaCl4": "doublet", "TaCl4⁺": "singlet", "TaCl4⁻": "triplet"}, "in_ωB97M-V_eV": {"adiabatic ionisation energy": 7.26, "adiabatic electron affinity": 1.92}}, {"species": "OiPr", "name": "isopropoxyl radical", "spins": {"OiPr": "doublet", "OiPr⁺": "singlet", "OiPr⁻": "singlet"}, "in_ωB97M-V_eV": {"adiabatic ionisation energy, to OiPr⁺ (rearranged)": 5.56, "adiabatic electron affinity": 1.72}, "notes": ["OiPr⁺ has 1 stretched or broken C–H bond (1.89 Å) and 1 new O–H contact at a bonding distance (0.98 Å).", "In the search's def2-SVP, the lowest form with the neutral's bonds is a triplet 4.2 eV higher, which may not be a minimum."]}], "thresholds": [{"bond dissociation energy at 0 K": "TaCl4(OiPr) → TaCl4 + OiPr", "eV": {"ωB97M-V": 4.12, "PBE0-D3(BJ)": 4.09, "r²SCAN-D4": 4.17, "B2GP-PLYP-D3(BJ)": 4.45}, "agreement": "They agree on its sign, and span 0.36 eV (9% of ωB97M-V's).", "of_which_eV": {"zero-point": -0.12, "spin–orbit": 0.0}}, {"dissociative ionisation": "e⁻ + TaCl4(OiPr) → TaCl4⁺ + OiPr + 2 e⁻", "eV": {"ωB97M-V": 11.38, "PBE0-D3(BJ)": 11.23, "r²SCAN-D4": 11.19, "B2GP-PLYP-D3(BJ)": 11.47}, "agreement": "They agree on its sign, and span 0.28 eV (2% of ωB97M-V's).", "of_which_eV": {"zero-point": -0.09, "spin–orbit": 0.02}, "dissociation_energy_of_TaCl4(OiPr)⁺_into_these_in_ωB97M-V_eV": 1.74}, {"dissociative ionisation": "e⁻ + TaCl4(OiPr) → TaCl4 + OiPr⁺ (rearranged) + 2 e⁻", "eV": {"ωB97M-V": 9.68, "PBE0-D3(BJ)": 9.75, "r²SCAN-D4": 9.85, "B2GP-PLYP-D3(BJ)": 10.04}, "agreement": "They agree on its sign, and span 0.36 eV (4% of ωB97M-V's).", "of_which_eV": {"zero-point": -0.06, "spin–orbit": 0.0}, "dissociation_energy_of_TaCl4(OiPr)⁺_into_these_in_ωB97M-V_eV": 0.04}, {"dissociative attachment": "e⁻ + TaCl4(OiPr) → TaCl4⁻ + OiPr", "eV": {"ωB97M-V": 2.2, "PBE0-D3(BJ)": 2.3, "r²SCAN-D4": 2.47, "B2GP-PLYP-D3(BJ)": 2.7}, "agreement": "They agree on its sign, and span 0.50 eV (23% of ωB97M-V's).", "of_which_eV": {"zero-point": -0.15, "spin–orbit": -0.02}, "dissociation_energy_of_TaCl4(OiPr)⁻_into_these_in_ωB97M-V_eV": 4.42}, {"dissociative attachment": "e⁻ + TaCl4(OiPr) → TaCl4 + OiPr⁻", "eV": {"ωB97M-V": 2.4, "PBE0-D3(BJ)": 2.47, "r²SCAN-D4": 2.5, "B2GP-PLYP-D3(BJ)": 2.67}, "agreement": "They agree on its sign, and span 0.27 eV (11% of ωB97M-V's).", "of_which_eV": {"zero-point": -0.17, "spin–orbit": 0.0}, "dissociation_energy_of_TaCl4(OiPr)⁻_into_these_in_ωB97M-V_eV": 4.62}, {"ion pair": "e⁻ + TaCl4(OiPr) → TaCl4⁻ + OiPr⁺ (rearranged) + e⁻", "eV": {"ωB97M-V": 7.76, "PBE0-D3(BJ)": 7.95, "r²SCAN-D4": 8.15, "B2GP-PLYP-D3(BJ)": 8.29}, "agreement": "They agree on its sign, and span 0.53 eV (7% of ωB97M-V's).", "of_which_eV": {"zero-point": -0.1, "spin–orbit": -0.02}}]}], "notes": ["In ωB97M-V the lowest dissociative ionisation here is e⁻ + TaCl4(OiPr) → TaCl4 + OiPr⁺ (rearranged) + 2 e⁻, at 9.68 eV. It's the lowest in the other methods too.", "Of the thresholds given, the lowest whose ion keeps its own bonds is e⁻ + TaCl4(OiPr) → TaCl3(OiPr)⁺ + Cl + 2 e⁻, at 10.18 eV.", "In ωB97M-V the lowest dissociative attachment here is e⁻ + TaCl4(OiPr) → TaCl3(OiPr) + Cl⁻, at 0.26 eV. It's the lowest in the other methods too."]}, "structures": [{"species": "TaCl4(OiPr)", "spin": "singlet", "in_ωB97X-D3(BJ)": {"parts": [{"part": "Ta", "count": 1, "Hirshfeld_charge_e": 0.67}, {"part": "Cl", "count": 1, "distances_Å": {"Ta–Cl": 2.344}, "Hirshfeld_charge_e": -0.2}, {"part": "Cl", "count": 2, "distances_Å": {"Ta–Cl": 2.296}, "Hirshfeld_charge_e": -0.15}, {"part": "Cl", "count": 1, "distances_Å": {"Ta–Cl": 2.328}, "Hirshfeld_charge_e": -0.19}, {"part": "OiPr", "count": 1, "distances_Å": {"Ta–O": 1.813}, "Hirshfeld_charge_e": 0.02}], "angles_degrees": {"Cl–Ta–Cl": [88, 89, 90, 128, 176], "Cl–Ta–O": [90, 94, 116]}, "zero_point_energy_eV": 2.838, "atoms_Å": "Ta 0.000 0.000 0.000; Cl 1.049 1.801 1.072; Cl -0.679 -0.753 2.060; Cl -0.936 -1.892 -0.981; Cl 1.983 -0.444 -1.069; C -1.311 2.831 -2.540; C -1.572 2.503 -1.080; C -3.032 2.591 -0.673; O -1.120 1.155 -0.835; H -0.243 2.720 -2.779; H -1.605 3.872 -2.743; H -1.893 2.167 -3.196; H -0.951 3.139 -0.427; H -3.392 3.623 -0.804; H -3.648 1.923 -1.295; H -3.160 2.310 0.383"}}, {"species": "TaCl4(OiPr)⁺", "spin": "doublet", "⟨S²⟩_in_ωB97M-V": 0.76, "starts_relaxed": {"by the learned potential": 28, "by DFT": 3}, "in_ωB97X-D3(BJ)": {"parts": [{"part": "Ta", "count": 1, "Hirshfeld_charge_e": 0.72, "Hirshfeld_spin": 0.01}, {"part": "Cl", "count": 2, "distances_Å": {"Ta–Cl": 2.424}, "Hirshfeld_charge_e": 0.08, "Hirshfeld_spin": 0.49}, {"part": "Cl", "count": 2, "distances_Å": {"Ta–Cl": 2.244}, "Hirshfeld_charge_e": -0.03, "Hirshfeld_spin": 0.0}, {"part": "OiPr", "count": 1, "distances_Å": {"Ta–O": 1.768}, "Hirshfeld_charge_e": 0.18, "Hirshfeld_spin": 0.0}], "angles_degrees": {"Cl–Ta–Cl": [63, 90, 100, 143], "Cl–Ta–O": [105, 106]}, "zero_point_energy_eV": 2.836, "atoms_Å": "Ta 0.000 0.000 0.000; Cl 0.593 -0.271 2.335; Cl -1.769 -1.347 0.299; Cl 0.606 -0.582 -2.080; Cl 2.331 0.317 0.591; C -1.332 3.032 -1.988; C -1.462 2.836 -0.493; C -2.870 2.610 0.015; O -0.668 1.631 -0.137; H -0.279 3.131 -2.289; H -1.855 3.958 -2.269; H -1.794 2.197 -2.536; H -0.956 3.638 0.065; H -3.465 3.515 -0.180; H -3.347 1.767 -0.508; H -2.881 2.423 1.099"}}, {"species": "TaCl4(OiPr)⁻", "spin": "doublet", "⟨S²⟩_in_ωB97M-V": 0.75, "starts_relaxed": {"by the learned potential": 28, "by DFT": 3}, "in_ωB97X-D3(BJ)": {"parts": [{"part": "Ta", "count": 1, "Hirshfeld_charge_e": 0.48, "Hirshfeld_spin": 0.78}, {"part": "Cl", "count": 1, "distances_Å": {"Ta–Cl": 2.438}, "Hirshfeld_charge_e": -0.34, "Hirshfeld_spin": 0.06}, {"part": "Cl", "count": 2, "distances_Å": {"Ta–Cl": 2.363}, "Hirshfeld_charge_e": -0.29, "Hirshfeld_spin": 0.05}, {"part": "Cl", "count": 1, "distances_Å": {"Ta–Cl": 2.42}, "Hirshfeld_charge_e": -0.36, "Hirshfeld_spin": 0.06}, {"part": "OiPr", "count": 1, "distances_Å": {"Ta–O": 1.868}, "Hirshfeld_charge_e": -0.2, "Hirshfeld_spin": 0.0}], "angles_degrees": {"Cl–Ta–Cl": [89, 90, 119, 178], "Cl–Ta–O": [89, 93, 120, 121]}, "zero_point_energy_eV": 2.808, "atoms_Å": "Ta 0.000 0.000 0.000; Cl 0.759 1.748 1.520; Cl -0.257 -1.453 1.845; Cl -0.702 -1.773 -1.490; Cl 2.081 0.112 -1.108; C -0.947 3.304 -1.433; C -1.810 2.478 -0.487; C -3.294 2.538 -0.828; O -1.393 1.125 -0.535; H 0.111 3.228 -1.138; H -1.244 4.366 -1.403; H -1.053 2.935 -2.467; H -1.647 2.835 0.545; H -3.665 3.574 -0.756; H -3.466 2.171 -1.852; H -3.872 1.908 -0.134"}}], "notes_on_the_results": {"doubts": ["ωB97M-V lies 0.31 eV outside the other functionals' range for e⁻ + TaCl4(OiPr) → TaCl3(OiPr)⁻ + Cl, so the main value is unsure. In smaller compounds of transition metals where it did so, CCSD(T) usually lay towards the others.", "In ωB97M-V, TaCl3(OiPr)⁻ is a mixture of spins (⟨S²⟩ is 0.18, against 0.00 for a pure singlet), and no energy is corrected for that.", "The singlet of TaCl4⁻ lies too close to its triplet to be sure of its spin."]}, "run_times": ["ωB97X-D3(BJ) relaxations of a neutral species, with its vibrations, and its single points in four functionals and with spin–orbit coupling, and its ions at that structure, its Hartree–Fock orbitals and its dipole in small fields, in PySCF (16 atoms): 1,627 s on 16 vCPUs (AMD EPYC).", "search over the ions' shapes, conformers and spins, with the learned potential OrbMol-v2, 4 runs (5 to 16 atoms): 27 to 119 s each on 4 vCPUs (AMD EPYC).", "ωB97X-D3(BJ) relaxations of a cation, with its vibrations, and its single points in four functionals and with spin–orbit coupling, in PySCF (16 atoms): 1,688 s on 16 vCPUs (AMD EPYC).", "ωB97X-D3(BJ) relaxations of an anion, with its vibrations, and its single points in four functionals and with spin–orbit coupling, in PySCF (16 atoms): 1,940 s on 16 vCPUs (AMD EPYC).", "ωB97X-D3(BJ) relaxations of a neutral species, with its vibrations, and its single points in four functionals and with spin–orbit coupling, and its ions at that structure, its Hartree–Fock orbitals and its dipole in small fields, in PySCF, 2 runs (5 to 15 atoms): 790 to 2,988 s each on 8 vCPUs (AMD EPYC).", "ωB97X-D3(BJ) relaxations of a cation, with its vibrations, and its single points in four functionals and with spin–orbit coupling, in PySCF, 2 runs (5 to 15 atoms): 286 to 1,254 s each on 8 vCPUs (AMD EPYC).", "ωB97X-D3(BJ) relaxations of an anion, with its vibrations, and its single points in four functionals and with spin–orbit coupling, in PySCF, 2 runs (5 to 15 atoms): 1,325 to 3,762 s each on 8 vCPUs (AMD EPYC).", "ωB97X-D3(BJ) relaxations of a neutral species, with its vibrations, and its single points in four functionals and with spin–orbit coupling, and its ions at that structure, its Hartree–Fock orbitals and its dipole in small fields, in PySCF, 2 runs (1 to 11 atoms): 20 to 657 s each on 4 vCPUs (AMD EPYC).", "ωB97X-D3(BJ) relaxations of a cation, with its vibrations, and its single points in four functionals and with spin–orbit coupling, in PySCF, 2 runs (1 to 11 atoms): 14 to 291 s each on 4 vCPUs (AMD EPYC).", "ωB97X-D3(BJ) relaxations of an anion, with its vibrations, and its single points in four functionals and with spin–orbit coupling, in PySCF, 2 runs (1 to 11 atoms): 13 to 451 s each on 4 vCPUs (AMD EPYC)."]}